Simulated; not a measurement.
{"formula": "NiCu3", "space_group": "Pm-3m", "property": "thermal expansion", "method": {"name": "the quasi-harmonic approximation to first order (Grüneisen's relation), by finite displacements in r²SCAN", "program": "The DFT code for the forces and stresses, with our own scripts for the phonons and their sums", "known_error": "In our test of r²SCAN on 24 metals, mostly elements, the mean coefficient near 300 K was typically 10% from the measured one, and nine in ten were within 27%."}, "notes": ["The phonons are frozen waves at 3 special wavevectors, in supercells of up to 16 atoms, with the crystal pulled and pushed by up to 0.8%.", "The modes and the stiffness are kept as at 0 K, so above 300 K a real crystal's coefficient usually rises further than these do.", "The full quasi-harmonic approximation, which lets the crystal soften as it swells, is no surer than the first order. Here the full approximation takes each frequency as a straight line in the strain. In our test on seven cubic crystals, a fifth to a third of its rise over the first-order value came from that simplification.", "In our test, a finer set of wavevectors typically moved the Grüneisen parameter of a group of modes by under 0.1, but by up to 0.4, and its mean frequency by up to 6%.", "The listed modes are at the volume of 0 K, and their Grüneisen parameters are for pressure from all sides. A single mode's is less sure than a group's, above all at a low frequency.", "Left out are defects, melting and other changes of phase, and any anharmonicity beyond the modes' shift with strain.", "In our test the first-order coefficient in plain r²SCAN was 15% too low for Ti, and 11% for Cu.", "A mean coefficient is over the directions, and at one temperature unless a range is named. The bulk moduli are Reuss's bound. Those at 0 and 300 K are the static lattice's at those temperatures' volumes, so they have only the softening that comes from swelling. The modes are grouped by frequency, and their Grüneisen parameters are weighted by heat capacity. Those, the thermal pressures and any compliances are at the volume of 0 K with zero-point motion, and the mean coefficient is the thermal pressure over three times the modulus there.", "Wavevectors q are in the reciprocal axes of the conventional cell."], "caution": "Some of these results are doubtful; see the notes after them.", "values": {"mean_linear_expansion_at_300_K_1e-6_per_K": 13.5, "mean_linear_expansion_by_temperature_1e-6_per_K": {"100 K": 8.2, "200 K": 12.3, "300 K": 13.5, "400 K": 13.9, "500 K": 14.2, "700 K": 14.4, "1000 K": 14.6, "1300 K": null}, "mean_linear_expansion_from_300_to_1000_K_1e-6_per_K": 14.3, "fully_quasi_harmonic_expansion_at_300_K_1e-6_per_K": 14.6, "electrons_part_of_expansion_1e-6_per_K": 0.1, "mean_gruneisen_parameter_at_300_K": 2.01, "mean_frequency_by_third_of_the_modes_cm-1": {"lowest": 126, "middle": 183, "highest": 241}, "gruneisen_parameter_by_third_of_the_modes": {"lowest": 1.8, "middle": 2.0, "highest": 2.3}, "part_of_mean_expansion_by_third_of_the_modes_1e-6_per_K": {"lowest": 4.2, "middle": 4.4, "highest": 4.8}, "thermal_pressure_at_300_K_MPa_per_K": 7.0, "zero_point_swelling_percent_of_volume": 0.58, "volume_at_300_K_Å3_per_atom": 11.28, "density_at_300_K_g_per_cm3": 9.17, "static_bulk_modulus_GPa": 179, "bulk_modulus_at_0_K_GPa": 174, "bulk_modulus_at_300_K_GPa": 168, "heat_capacity_at_constant_pressure_at_300_K_J_per_K_mol_atoms": 24.2, "specific_heat_at_300_K_J_per_g_K": 0.389, "electrons_part_of_heat_capacity_J_per_K_mol_atoms": 0.4, "calculated_wavevectors": [{"at": "q = (1/4, 0, 0)", "percent_of_zone": 25.0, "modes_as_cm-1_and_gruneisen_parameter": [[75, 1.8], [75, 1.8], [109, 2.1], [173, 1.96], [173, 1.96], [184, 2.06], [196, 1.9], [205, 2.02], [205, 2.02], [251, 2.25], [256, 2.3], [256, 2.3]]}, {"at": "q = (1/2, 1/4, 0)", "percent_of_zone": 50.0, "modes_as_cm-1_and_gruneisen_parameter": [[118, 1.7], [123, 1.7], [152, 2.0], [158, 2.0], [163, 1.9], [169, 1.8], [216, 2.19], [217, 2.2], [217, 2.21], [221, 2.26], [238, 2.23], [238, 2.3]]}, {"at": "q = (1/2, 1/2, 1/4)", "percent_of_zone": 25.0, "modes_as_cm-1_and_gruneisen_parameter": [[124, 1.8], [127, 1.7], [127, 1.7], [129, 1.5], [151, 2.0], [151, 2.0], [155, 1.8], [160, 1.9], [260, 2.22], [260, 2.33], [262, 2.34], [262, 2.34]]}]}, "structure": {"cell": {"a": 3.544}, "sites": [["Ni", "1a", 0, 0, 0], ["Cu", "3c", 0, 0.5, 0.5]], "relaxed_in": "r²SCAN", "starting_structure": "an ordered model of a disordered alloy, made by putting other elements into a structure from the Materials Project or the Crystallography Open Database and relaxing it with the learned potential PET-OMat"}, "ground_state": {"method": "r²SCAN", "program": "dft", "energy_above_hull_meV_per_atom": 32, "magnetic_order": "none"}, "notes_on_the_results": {"notes": ["The wavevectors were chosen by the learned potentials PET-OMAD and PET-MAD, which give 15.0 and 17.4 × 10⁻⁶/K for the mean coefficient, on structures that the potentials relaxed and DFT didn't. In our tests such a set typically missed a denser one's mean coefficient by 1%, and one time in ten by 4%.", "By 1300 K its mean length has changed by over 1.7%, beyond which this first-order theory isn't trusted. At face value, and if the crystal stays solid, its mean coefficient is 14.7 × 10⁻⁶/K at 1300 K, which isn't counted as a result.", "No mode at these wavevectors has a negative Grüneisen parameter.", "In DFT the crystal has no imaginary mode at the wavevectors that were calculated for these numbers, near the volume that zero-point motion gives it. The electrons are smeared by 0.25 eV, which can hide an instability that comes from states near the Fermi level. The crystal is stable throughout the zone in the learned potentials PET-OMAD, PET-MAD and PET-OMat, on structures that the potentials relaxed and DFT didn't.", "A separate calculation of its harmonic spectrum, by frozen waves, found no imaginary mode at its own wavevectors.", "The remaining notes are on the crystal's structure and ground state.", "Another structure of this formula, one built by analogy with a form of PdCu₃, in space group P4/mmm, lies 6 meV per atom below the crystal."]}, "run_times": {"this_property": ["The learned potential PET-OMAD, relaxation, and quasi-harmonic phonons in supercells (4-atom unit cell): 40 s on 4 vCPUs (AMD EPYC).", "The learned potential PET-MAD, relaxation, and quasi-harmonic phonons in supercells (4-atom unit cell): 71 s on 4 vCPUs (AMD EPYC).", "The learned potential PET-OMat, relaxation, and quasi-harmonic phonons in supercells (4-atom unit cell): 36 s on 4 vCPUs (AMD EPYC).", "r²SCAN single point, 6 runs (4 atoms, 3,456 k-points): 9 to 14 s each on 4 vCPUs (AMD EPYC), summing to 69 s.", "r²SCAN single point, 12 runs (16 atoms): from 25 s (160 k-points) to 45 s (200 k-points) on 16 vCPUs (AMD EPYC), summing to 6.0 min.", "Together these used 1.8 vCPU-hours."]}}